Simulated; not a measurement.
{"formula": "Bi3Mn2O7", "space_group": "Cm", "property": "band gap", "method": {"name": "HSE06, without phonons or spin–orbit coupling, but for the values that name the coupling", "program": "dft", "known_error": "In our tests on 44 magnetic insulators of 3d metals, HSE06 missed the measured gap, mostly an edge of absorption, by 0.7 eV on average, and was usually too wide."}, "notes": ["That is with the moments along c, and is only an estimate, since a magnet's band edges may be other states in the two methods.", "Coordinates of k are in the reciprocal axes of the conventional cell.", "The remaining notes are on the crystal's structure and ground state.", "r²SCAN+U can choose the wrong magnetic order, or give one to a crystal that really has none."], "caution": "The crystal's structure or ground state is in some doubt; see the notes after the results.", "structure": {"cell": {"a": 5.565, "b": 21.711, "c": 5.661, "beta": 88.67}, "sites": [["Bi", "2a", 0, 0, 0], ["Bi", "2a", 0.4276, 0, 0.4891], ["Bi", "4b", 0.4421, 0.1817, 0.5949], ["Bi", "4b", 0.4886, 0.3192, 0.0051], ["Mn", "4b", 0.4529, 0.4041, 0.542], ["Mn", "4b", 0.4749, 0.0977, 0.0751], ["O", "2a", 0.3764, 0, 0.1153], ["O", "2a", 1.0434, 0, 0.5953], ["O", "4b", 0.2576, 0.4137, 0.2479], ["O", "4b", 0.1621, 0.3875, 0.7845], ["O", "4b", 0.1707, 0.0948, 0.8973], ["O", "4b", 0.2989, 0.1, 0.3864], ["O", "4b", 0.3755, 0.2058, -0.0231], ["O", "4b", 0.5374, 0.3062, 0.6272]], "relaxed_in": "r²SCAN+U (U = 1.7 eV on Mn)", "starting_structure": "a calculated one from the Materials Project"}, "values": {"band_gap_eV": 1.57, "gap_type": "indirect", "valence_top_at": "zone-boundary point k = (0, 1, 0.5)", "conduction_bottom_at": "zone-boundary point k = (0.5, 0.5, 0.5)", "least_direct_gap_eV": 1.73, "least_direct_gap_at": "zone-boundary point k = (0.5, 0.5, 0.5)", "band_gap_with_spin_orbit_eV": 1.49, "sizes_of_the_largest_moments_within_atomic_spheres_μB": {"Mn": 4.04}}, "ground_state": {"method": "r²SCAN+U", "program": "dft", "energy_above_hull_meV_per_atom": 61, "band_gap_eV": 0.77, "band_gap_with_spin_orbit_eV": 0.69, "magnetic_order": "antiferromagnetic"}, "notes_on_the_results": {"notes": ["The gap with spin–orbit coupling is HSE06's, less the 0.08 eV that the coupling takes from the gap in r²SCAN+U on this structure.", "The coupling changes the ground state's gap by at most a third, and on average narrows its direct gaps by under a third of the least one, so the bands are taken not to be inverted by it.", "The remaining notes are on the crystal's structure and ground state.", "The crystal's relaxation moved far from the starting structure."]}, "run_times": {"this_property": ["HSE06 single point with band energies (24 atoms, 36 k-points, bands at 4 k-points, spin-polarised): 3.0 min on 16 vCPUs (Intel Xeon)."]}}